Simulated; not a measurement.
{"material": "amorphous SiO₂/largely crystalline HfO₂ with an oxide layer of 75% Ga and 25% Y", "family": "dipole layers between amorphous silica and largely crystalline hafnia", "design": {"dopant": "Ga", "codopant": "Y", "share": 25}, "added_cations_1e14_per_cm2": {"Ga": 5.44, "Y": 1.81}, "method": "Learned potentials made this structure. NEP89 quenched the two films, and PET-MAD relaxed them, and then, with every mass set to 25 u, melted the middle of the stack at 5000 K, held it at 3200 K for 4.5 ps, cooled it to 1400 K in 9 ps and then to 100 K, and relaxed it. r²SCAN at 500 eV (PAW, Γ point, dipole correction) then relaxed it for up to 12 steps, towards 0.12 eV/Å. Atoms tagged 0 stayed where the potentials put them, and those tagged 2 moved as one body. The undoped stacks' and crystalline oxides' values were calculated beforehand in the DFT code, with the same PAW files. A threshold shift is the vacuum step of a blank, which is the same stack with a layer of HfO₂, less this stack's.", "check_against_measurements": "This method missed its check: for six elements, differences between mean shifts were 0.32 V off, where 0.25 was allowed and predicting no change gives 0.44. That supports a large change's direction, and not its size. The other quantities are unchecked. No measured shift was compared for Ga. Measured with Y alone, in other stacks: −0.14 V for 0.1 nm of its oxide, and −0.22 V for 0.7 nm (Zheng et al., IEEE Transactions on Electron Devices, 2022).", "limits": "There is no silicon channel, gate metal or fixed charge, and the layer was put at the interface by hand. The potentials have no explicit long-range electrostatics. PET-MAD's energies favour large dipoles more than r²SCAN's do, so it probably exaggerates differences between layers. The slab's free faces can set its gap. The melt's height is fixed by an assumed volume for each oxide, which the added thickness mostly repeats.", "note": "This is one small glass. Its step scatters from glass to glass by 0.6 to 1.2 V, depending on the layer, so only the mean of many is a prediction. A state's shares are as the DFT code divides it among the atoms, and another division would give other shares.", "zero_of_the_shifts": "The blank only adds HfO₂ to HfO₂, which should shift nothing, yet its vacuum step lies 0.26 ± 0.05 V from that of the stack with no layer, for an unknown cause. So the zero of these shifts is unsure by about that much, and those from the blank were mostly more negative than the measured ones. This layer's mean shift is negative from the blank and positive from the stack with no layer, so the calculation doesn't show which way it moves a threshold.", "threshold_shift_of_all_cells_V": {"mean": -0.03, "standard_error": 0.063, "cells": 128, "mean_from_the_stack_with_no_layer": 0.234}, "r2SCAN": {"vacuum_step_hafnia_less_silica_eV": -0.961, "slab_gap_eV": 3.652, "highest_filled_state_shares": {"O": 0.94, "Si": 0.01, "Hf": 0.01, "Ga": 0.04, "Y": 0.0}, "lowest_empty_state_shares": {"O": 0.4, "Si": 0.0, "Hf": 0.55, "Ga": 0.04, "Y": 0.0}, "threshold_shift_V": 0.507, "largest_force_left_eV_per_angstrom": 0.041, "dopants": {"Ga": {"effective_coordination_number": 3.96, "oxygen_bond_angstrom": 1.858, "share_of_its_oxygens_on_Si": 0.45, "share_of_its_oxygens_on_Hf": 0.5}, "Y": {"effective_coordination_number": 5.95, "oxygen_bond_angstrom": 2.326, "share_of_its_oxygens_on_Si": 0.5, "share_of_its_oxygens_on_Hf": 0.58}}, "Si_O_Si_bridges": 40, "oxygens_on_one_Si": 15, "O_O_bonds": 0}, "structure_from_the_learned_potentials": {"cell_angstrom": [10.5, 10.5, 29.0], "elements": "O O Si Si Si O O O Si O O Si O O Si O Si O Si Si O O O O O Si O Si O O O O Si O Si Si O O Si O O O O Si O O O O O O Si O O Si O O O O O O Si O Si O Si Si O O O Si Si O O O O O O O Hf O O Hf O Hf O Hf Hf O Hf O Hf Hf O O Hf O O O Hf O O O O O O Hf O O Hf O O Hf O O Hf O Hf O Hf O Hf Hf Hf O Hf O Hf O O O Hf O O O O O O O O O Hf O O Hf O O O O Ga Y O Ga O O O Ga O Ga Ga Ga O Y O O", "tags": "11100011100110011011101000011110000000100010011110101111001111101011100022111121112122111221121122212221122111211111211112212211121212112211111211111111111111111111", "positions_angstrom": [[4.481, 8.49, 10.128], [9.66, 0.652, 10.895], [0.362, 5.883, 11.064], [5.177, 0.056, 6.96], [10.236, 8.836, 7.345], [8.065, 0.122, 8.659], [2.494, 4.148, 12.481], [1.546, 0.056, 10.693], [6.482, 9.194, 12.398], [1.141, 4.42, 7.739], [4.697, 5.555, 5.779], [1.464, 3.251, 11.586], [7.998, 0.219, 16.502], [2.021, 5.082, 5.374], [1.091, 3.98, 6.173], [0.753, 8.643, 15.5], [1.221, 10.014, 14.699], [6.965, 6.523, 6.922], [9.125, 10.085, 9.782], [4.838, 4.63, 9.596], [1.077, 6.241, 9.624], [5.476, 10.496, 8.522], [7.909, 6.884, 9.264], [4.266, 1.364, 6.56], [8.49, 2.088, 6.93], [3.159, 6.142, 5.905], [2.283, 10.496, 5.589], [4.997, 10.0, 9.989], [0.274, 4.26, 11.148], [2.089, 2.567, 10.26], [5.401, 5.718, 10.595], [9.384, 10.019, 6.549], [2.674, 8.983, 6.103], [4.204, 9.258, 6.68], [2.622, 1.268, 6.573], [8.585, 3.684, 6.586], [8.774, 4.814, 7.766], [2.877, 6.382, 7.492], [2.421, 1.062, 9.763], [6.706, 0.15, 6.353], [2.934, 7.616, 5.221], [1.292, 8.655, 6.934], [9.09, 2.281, 14.388], [8.154, 0.487, 7.081], [1.854, 2.555, 5.994], [8.542, 8.975, 10.778], [3.228, 4.773, 9.431], [8.071, 8.32, 17.41], [5.104, 3.144, 10.245], [9.471, 7.399, 7.153], [5.45, 2.466, 11.644], [7.084, 4.106, 5.995], [6.874, 7.63, 11.739], [0.491, 0.502, 11.856], [6.15, 10.239, 11.16], [5.645, 5.827, 15.359], [10.009, 3.853, 5.74], [5.543, 4.683, 8.143], [2.479, 5.847, 14.733], [9.398, 6.513, 11.297], [8.192, 7.411, 10.748], [6.965, 2.53, 12.024], [2.463, 5.661, 13.099], [2.164, 1.002, 8.132], [7.267, 5.749, 14.94], [2.068, 5.464, 8.555], [0.87, 1.997, 12.451], [3.906, 0.672, 10.241], [6.154, 2.213, 14.756], [8.352, 6.4, 7.785], [6.032, 5.204, 6.669], [10.206, 9.215, 8.926], [9.373, 3.312, 22.135], [1.867, 10.172, 21.516], [9.544, 1.891, 20.18], [0.712, 0.803, 15.489], [7.65, 4.35, 20.15], [2.711, 0.104, 17.881], [3.309, 8.572, 21.964], [1.183, 6.119, 17.573], [9.262, 6.266, 18.589], [7.47, 8.981, 15.462], [9.951, 8.656, 23.779], [5.832, 3.832, 20.96], [1.897, 1.577, 23.441], [3.078, 1.536, 21.778], [4.501, 9.574, 17.683], [4.861, 5.699, 20.903], [0.767, 6.494, 19.645], [4.126, 3.354, 21.93], [8.684, 1.393, 21.93], [3.68, 2.051, 18.275], [1.93, 3.253, 18.075], [6.808, 4.728, 22.675], [6.015, 10.138, 20.709], [7.782, 5.171, 16.41], [9.764, 7.006, 21.893], [7.21, 7.719, 23.706], [5.935, 6.592, 22.754], [0.564, 8.403, 18.712], [9.878, 10.147, 21.639], [1.502, 3.528, 21.641], [1.978, 8.624, 23.594], [6.839, 2.047, 21.11], [5.57, 8.931, 15.947], [0.624, 6.898, 23.354], [1.721, 6.788, 21.656], [2.213, 1.666, 19.95], [7.535, 7.151, 19.06], [2.552, 5.472, 19.842], [1.89, 5.003, 23.664], [5.613, 4.599, 17.011], [9.569, 3.426, 18.264], [2.879, 9.975, 14.612], [8.768, 9.98, 18.357], [5.576, 8.391, 18.909], [8.717, 5.216, 21.896], [4.971, 3.299, 19.191], [0.605, 3.13, 19.657], [3.263, 8.069, 17.065], [1.542, 10.102, 19.398], [3.021, 5.148, 21.955], [0.509, 3.36, 23.335], [7.877, 7.211, 14.722], [8.38, 8.515, 22.301], [9.893, 1.395, 23.622], [4.146, 6.626, 19.082], [10.362, 4.903, 20.388], [4.075, 3.243, 16.53], [7.377, 10.309, 22.299], [2.218, 4.494, 16.385], [9.914, 5.186, 23.676], [2.081, 3.002, 14.972], [5.394, 8.364, 21.517], [7.434, 6.789, 21.214], [3.0, 8.305, 19.911], [3.939, 6.739, 23.016], [4.305, 10.496, 22.202], [4.938, 0.897, 16.842], [0.006, 0.388, 18.495], [7.917, 2.639, 19.124], [7.333, 0.636, 19.074], [4.625, 0.474, 19.499], [0.685, 10.245, 23.228], [3.786, 6.532, 12.768], [5.068, 8.644, 12.973], [7.4, 9.745, 13.58], [0.168, 4.27, 15.98], [1.382, 7.891, 17.014], [3.851, 1.671, 14.723], [8.054, 8.905, 20.05], [9.467, 4.957, 17.2], [1.228, 6.4, 12.339], [6.906, 2.951, 17.409], [3.811, 5.53, 17.443], [0.236, 2.529, 15.016], [7.52, 4.759, 13.735], [7.583, 2.93, 13.715], [6.684, 1.492, 16.32], [4.861, 7.234, 11.419], [0.564, 10.02, 13.145], [4.005, 7.806, 14.729], [4.335, 2.036, 12.644], [6.044, 5.9, 18.512]]}, "structure_after_r2SCAN": {"cell_angstrom": [10.5, 10.5, 29.0], "elements": "O O Si Si Si O O O Si O O Si O O Si O Si O Si Si O O O O O Si O Si O O O O Si O Si Si O O Si O O O O Si O O O O O O Si O O Si O O O O O O Si O Si O Si Si O O O Si Si O O O O O O O Hf O O Hf O Hf O Hf Hf O Hf O Hf Hf O O Hf O O O Hf O O O O O O Hf O O Hf O O Hf O O Hf O Hf O Hf O Hf Hf Hf O Hf O Hf O O O Hf O O O O O O O O O Hf O O Hf O O O O Ga Y O Ga O O O Ga O Ga Ga Ga O Y O O", "tags": "11100011100110011011101000011110000000100010011110101111001111101011100022111121112122111221121122212221122111211111211112212211121212112211111211111111111111111111", "positions_angstrom": [[4.486, 8.403, 10.018], [9.606, 0.68, 10.848], [0.303, 5.841, 10.991], [5.177, 0.056, 6.96], [10.236, 8.836, 7.345], [8.065, 0.122, 8.659], [2.468, 4.14, 12.384], [1.488, 0.042, 10.648], [6.441, 9.173, 12.318], [1.141, 4.42, 7.739], [4.697, 5.555, 5.779], [1.437, 3.227, 11.517], [7.893, 0.203, 16.318], [2.021, 5.082, 5.374], [1.091, 3.98, 6.173], [0.674, 8.584, 15.325], [1.137, 9.979, 14.578], [6.965, 6.523, 6.922], [9.109, 10.07, 9.772], [4.826, 4.588, 9.576], [1.037, 6.242, 9.579], [5.476, 10.496, 8.522], [7.875, 6.918, 9.231], [4.266, 1.364, 6.56], [8.49, 2.088, 6.93], [3.159, 6.142, 5.905], [2.283, 10.496, 5.589], [4.963, 9.926, 9.935], [0.242, 4.217, 11.054], [2.1, 2.541, 10.221], [5.429, 5.603, 10.629], [9.384, 10.019, 6.549], [2.674, 8.983, 6.103], [4.204, 9.258, 6.68], [2.622, 1.268, 6.573], [8.585, 3.684, 6.586], [8.774, 4.814, 7.766], [2.877, 6.382, 7.492], [2.399, 1.028, 9.749], [6.706, 0.15, 6.353], [2.934, 7.616, 5.221], [1.292, 8.655, 6.934], [8.976, 2.247, 14.206], [8.154, 0.487, 7.081], [1.854, 2.555, 5.994], [8.569, 8.952, 10.788], [3.218, 4.8, 9.451], [8.002, 8.296, 17.202], [5.03, 3.051, 10.096], [9.471, 7.399, 7.153], [5.38, 2.358, 11.482], [7.084, 4.106, 5.995], [6.84, 7.616, 11.67], [0.429, 0.498, 11.796], [6.12, 10.197, 11.076], [5.526, 5.804, 15.087], [10.009, 3.853, 5.74], [5.543, 4.683, 8.143], [2.419, 5.847, 14.593], [9.332, 6.434, 11.242], [8.175, 7.398, 10.722], [6.899, 2.421, 11.836], [2.407, 5.654, 12.972], [2.164, 1.002, 8.132], [7.148, 5.727, 14.674], [2.068, 5.464, 8.555], [0.832, 1.984, 12.389], [3.86, 0.57, 10.228], [6.048, 2.26, 14.555], [8.352, 6.4, 7.785], [6.032, 5.204, 6.669], [10.206, 9.215, 8.926], [9.228, 3.279, 21.874], [1.722, 10.14, 21.255], [9.417, 1.871, 19.937], [0.583, 0.757, 15.352], [7.497, 4.348, 19.871], [2.601, 0.089, 17.616], [3.164, 8.54, 21.704], [1.044, 6.061, 17.357], [9.115, 6.227, 18.344], [7.376, 8.939, 15.313], [9.806, 8.624, 23.518], [5.688, 3.816, 20.712], [1.753, 1.545, 23.18], [2.934, 1.504, 21.517], [4.402, 9.577, 17.473], [4.72, 5.677, 20.641], [0.614, 6.455, 19.422], [3.982, 3.322, 21.67], [8.539, 1.361, 21.669], [3.562, 2.037, 18.024], [1.807, 3.219, 17.836], [6.663, 4.696, 22.414], [5.884, 10.089, 20.444], [7.652, 5.131, 16.142], [9.619, 6.974, 21.633], [7.065, 7.687, 23.445], [5.79, 6.56, 22.493], [0.436, 8.37, 18.496], [9.733, 10.115, 21.378], [1.357, 3.496, 21.38], [1.834, 8.592, 23.334], [6.713, 2.052, 20.847], [5.478, 8.88, 15.782], [0.479, 6.866, 23.094], [1.576, 6.756, 21.395], [2.084, 1.631, 19.691], [7.397, 7.117, 18.828], [2.423, 5.466, 19.577], [1.745, 4.971, 23.403], [5.49, 4.57, 16.746], [9.448, 3.401, 18.001], [2.791, 9.952, 14.489], [8.669, 9.956, 18.164], [5.503, 8.416, 18.695], [8.572, 5.184, 21.635], [4.832, 3.292, 18.931], [0.472, 3.081, 19.393], [3.17, 8.003, 16.943], [1.448, 10.074, 19.141], [2.876, 5.116, 21.694], [0.364, 3.328, 23.074], [7.751, 7.197, 14.49], [8.235, 8.483, 22.04], [9.748, 1.363, 23.362], [3.998, 6.613, 18.788], [10.228, 4.859, 20.136], [3.955, 3.213, 16.291], [7.232, 10.277, 22.038], [2.086, 4.453, 16.173], [9.769, 5.154, 23.415], [1.957, 2.954, 14.784], [5.249, 8.332, 21.256], [7.288, 6.761, 20.957], [2.886, 8.305, 19.662], [3.794, 6.707, 22.755], [4.16, 10.464, 21.942], [4.856, 0.88, 16.606], [-0.094, 0.367, 18.276], [7.796, 2.628, 18.882], [7.219, 0.606, 18.866], [4.495, 0.456, 19.245], [0.54, 10.213, 22.968], [3.703, 6.54, 12.616], [5.025, 8.619, 12.874], [7.345, 9.78, 13.473], [0.042, 4.261, 15.722], [1.28, 7.822, 16.826], [3.745, 1.644, 14.535], [7.944, 8.865, 19.818], [9.34, 4.942, 16.94], [1.142, 6.371, 12.268], [6.779, 2.937, 17.187], [3.687, 5.485, 17.178], [0.122, 2.475, 14.839], [7.417, 4.744, 13.465], [7.495, 2.916, 13.504], [6.604, 1.487, 16.08], [4.864, 7.173, 11.329], [0.477, 9.977, 13.039], [3.923, 7.763, 14.585], [4.246, 1.972, 12.475], [5.898, 5.913, 18.221]]}, "run_times": ["melt and quench of 2 cells with the learned potential PET-MAD, 64 runs (164 atoms): 2,656 to 9,174 s each on 4 vCPUs (AMD EPYC, Intel Xeon).", "r²SCAN relaxation, 128 runs (164 atoms): 116 to 869 s each on 16 vCPUs (AMD EPYC, Intel Xeon).", "HSE06 single point, 4 runs (164 atoms): 796 to 1,583 s each on 16 vCPUs (Intel Xeon)."]}